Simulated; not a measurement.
{"property": "hyperfine couplings of a paramagnetic defect, as ESR and ENDOR would see them", "host": "Hf₀.₅Zr₀.₅O₂ in hafnia's polar orthorhombic form, with Hf and Zr in alternate (001) planes", "formula": "HfZrO4", "defect": "Au on a site of Hf", "symbol": "Au_Hf", "charge": 0, "spin_S": "1/2", "method": "Every coupling is calculated by DFT, and not measured, in the plane-wave PAW program VASP 6.6.1 (a patched build), with the tensors as in Szász, Hornos, Marsman and Gali (Phys. Rev. B 88, 075202). Each is under its method's name: the screened hybrid HSE06; DD-PBE0, an unscreened hybrid with a share of 1/ε∞ = 0.205 of exact exchange (with ε∞ from r²SCAN in our DFT code); the meta-GGA r²SCAN; or the GGA PBEsol. With less exact exchange a trapped carrier tends to spread further. The cell has 144 sites, on r²SCAN's lattice from our DFT code, with the Γ point alone, a cutoff of 400 eV and the PAW files Au, Hf_sv, O and Zr_sv_GW. The starting structure and the spin came from an earlier search over sites, shapes and spins, in r²SCAN and HSE06 in our DFT code. HSE06 relaxed it at that spin, aiming at forces under 0.05 eV/Å. Each method was then made self-consistent at that one structure and spin, from HSE06's orbitals. The contact term includes VASP's perturbative term for the core's polarisation at Au and O, which VASP finds with a GGA's potential in every method. It leaves out the frozen core's polarisation at Hf and Zr. No quadrupole coupling is given for Au and Hf, as the field gradient there depends too much on the PAW file or on spin–orbit coupling. The calculation is scalar-relativistic, with no spin–orbit coupling, and so has no g shift and no orbital term. It has no vibrations either. Nuclear spins, moments and abundances are from EasySpin's table, after Stone (IAEA INDC(NDS)-0658 and 0650).", "lab_check": "For transition-metal guests' own nuclei, the method missed its check against 28 measured couplings: HSE06's median error in a coupling's size was 39%, with 8 within 30%. DD-PBE0's was 39%, r²SCAN's 51% and PBEsol's 48%. Even the 16 d³ and d⁵ ions of V to Fe, which have little orbital moment, were all too small in size in HSE06, by 30 to 57%. The 5 d⁷ and d⁸ ions of Co, Ni and Cu, whose orbital term is left out, were all too large, by 15 to 216%. For nuclei other than transition-metal guests' own, the method passed its check against 73 measured couplings of 45 centres: HSE06's median error in a coupling's size was 7%, with 65 within 30%. DD-PBE0's was 7%, r²SCAN's 10% and PBEsol's 19%. HSE06's median error in 16 measured quadrupole couplings' sizes was 8%, and 58 of 71 centres had the point group of their source's model. Signs weren't checked, and many of the measured values were read from abstracts or from others' tables. Another 8 measured centres have no finished calculation.", "known_error": "In tests in HSE06 on a few centres, the largest coupling of the atom with the most spin changed by up to 7% in a cell twice as large (5 centres, in SiC, AlN, Si₃N₄ and HfO₂), by up to 3% with a higher cutoff and finer grids (9 centres), and by under 1% when relaxed further (10). In the first two of those tests, weaker couplings changed by up to 11% and 6%. All of those were at the Γ point. For five more centres in smaller cells of InGaZnO₄, In₂O₃ and ZnO, three of them at a mean-value point, the higher cutoff and finer grids changed none by over 4%. In narrower gaps the spin reaches further, and the errors are larger: for Se⁺ in Si, in PBEsol, 512 sites on a mesh changed the nearest Si's coupling by about 20%, and a weaker one by over a factor of two. Each PAW file was tested on a few small radicals or free ions, against all-electron X2C in PySCF in the same functional, with the coupling's operator by our own code. Each isotope below has VASP's error in a for the worst test with s-like spin, and for the worst with pure p or d spin, whose a comes from polarisation alone, where there was such a test. Those errors are percentages of the all-electron HSE06 value, and a positive one lies on the side away from zero. With p or d spin, much of r²SCAN's and PBEsol's difference from HSE06 in a is this error in the core's treatment, so b and the atoms' spins compare the functionals more fairly. The field gradients weren't tested in that way. Quadrupole couplings of B, Zn, Ga, Ge and In may be somewhat off. Searching 47 defects again, with three times the random moves, found a state that was over 0.1 eV lower at 5 of their 154 stable charges (3%), all in oxides.", "definitions": "Couplings are for H = S·A·I, with the state's whole spin S, and include the sign of the isotope's magnetic moment. The isotropic part a is the contact term. The axial part b is half of the dipolar principal value of largest size, so an axial tensor has a + 2b along its axis and a − b across it. At g = 2, 28.0 MHz splits a line by 1 mT. Vzz is the electric field gradient's principal value of largest size, and η is |Vxx − Vyy|/|Vzz|. In the methods other than HSE06, b and Vzz are from the principal values whose axes lie nearest to HSE06's. An atom's spin is the net spin, in electrons, of all the space that is nearer to it than to any other atom, so a vacancy's is shared among its neighbours. The parts by angular momentum are those within its PAW sphere, which misses much of a diffuse orbital and can take in some of a neighbour's. Places are in Å from the defect's middle. They and the axes are in the Cartesian frame of the primitive cell below. A small v is a vacancy.", "notes": ["Spin lies in the d shell of Au. Except in high-spin d⁵ and octahedral d³, the missing orbital term can change its couplings by up to a factor of three, or even their sign.", "A small a of Zr is rough, and wasn't used in finding the point group. The couplings were calculated with VASP's fine grid doubled. "], "structure_in_HSE06": {"in_words": "One Au lies on a 7-fold site of Hf, with 6 O at 2.00 to 2.59 Å.", "atoms_as_element_x_y_z_spin": ["Au 0.00 0.00 0.00 0.33", "O -0.99 -1.50 -0.88 0.02", "O 1.59 -0.84 -0.89 0.02", "O -1.47 1.05 0.96 0.02", "O 1.12 1.40 0.98 0.03", "O 0.41 -0.83 1.99 0.45", "O 1.11 1.69 -1.61 0.04", "O -1.83 1.30 -1.61 0.02"]}, "spin_on_all_atoms_by_element": {"HSE06": {"Au": 0.34, "Hf": 0.0, "O": 0.67, "Zr": -0.01}, "DD-PBE0": {"Au": 0.34, "Hf": 0.0, "O": 0.67, "Zr": 0.0}, "r²SCAN": {"Au": 0.34, "Hf": 0.0, "O": 0.66, "Zr": 0.0}, "PBEsol": {"Au": 0.33, "Hf": 0.0, "O": 0.66, "Zr": 0.01}}, "isotopes": {"¹⁹⁷Au": {"I": "3/2", "γ/2π_MHz/T": 0.741, "Q_barn": 0.547, "natural_abundance_percent": 100.0, "tests_on_radicals": {"with pure d spin": {"all_electron_a_in_HSE06_MHz": -179, "VASP's_error_percent": {"HSE06": -9, "PBEsol": 14}}, "with s-like spin": {"all_electron_a_in_HSE06_MHz": 2786, "VASP's_error_percent": {"HSE06": 5, "r²SCAN": 8, "PBEsol": 12}}, "VASP's_error_in_b_in_HSE06_percent": 25}}, "¹⁷O": {"I": "5/2", "γ/2π_MHz/T": -5.774, "Q_barn": -0.0256, "natural_abundance_percent": 0.038, "tests_on_radicals": {"with s-like spin": {"all_electron_a_in_HSE06_MHz": -275, "VASP's_error_percent": {"HSE06": 3, "r²SCAN": 15, "PBEsol": 6}}, "with pure p spin": {"all_electron_a_in_HSE06_MHz": -58.8, "VASP's_error_percent": {"HSE06": 5, "r²SCAN": 69, "PBEsol": 19}}, "VASP's_error_in_b_in_HSE06_percent": 2}}, "⁹¹Zr": {"I": "5/2", "γ/2π_MHz/T": -3.975, "Q_barn": -0.176, "natural_abundance_percent": 11.22, "tests_on_radicals": {"with pure d spin": {"all_electron_a_in_HSE06_MHz": 241, "VASP's_error_percent": {"HSE06": 16, "r²SCAN": 58}}, "with s-like spin": {"all_electron_a_in_HSE06_MHz": -255, "VASP's_error_percent": {"HSE06": -12, "r²SCAN": -9, "PBEsol": -10}}, "VASP's_error_in_b_in_HSE06_percent": 0}}, "¹⁷⁷Hf": {"I": "7/2", "γ/2π_MHz/T": 1.728, "Q_barn": 3.37, "natural_abundance_percent": 18.6, "tests_on_radicals": {"with pure d spin": "none", "with s-like spin": {"all_electron_a_in_HSE06_MHz": 511, "VASP's_error_percent": {"HSE06": 10, "r²SCAN": 10, "PBEsol": 12}}, "VASP's_error_in_b_in_HSE06_percent": -7}}}, "about_the_shells": "No symmetry was imposed on the runs. The approximate point group has those of the crystal's operations that keep the nearby atoms within 0.07 Å (0.2 Å in a flexible network, if its bonds match), and the main spins and their couplings within 15%, in HSE06 or on a mesh if one was run. Spins and tensors are averaged over it, since the supercell and its k-point often have less symmetry than the defect. Where they split like nuclei by more than that, the group found is too low. A shell is the nuclei of one element that lie about as far from the defect's middle and whose principal values match within about 5% of the largest, by symmetry or by chance. Its values are their mean, and its place, neighbours and axis are those of one of them. Only the defect's own atoms, those with the most spin and the most strongly coupled are given, and none that lies nearly as close to the defect's image in the next cell. The values are for one frozen structure, whose spin can be gathered on fewer atoms than ESR finds. A real centre that hops or tunnels between like distortions shows their average, and one on another of the host's sites may differ.", "approximate_point_group": "C1", "shells": [{"nucleus": "¹⁹⁷Au", "count": 1, "role": "the defect's own", "place_Å": "0.00 0.00 0.00", "from_the_nearest_atom_with_the_most_spin_Å": 2.2, "neighbours": "5 O at 2.00 to 2.20 Å", "spin_on_each_atom": {"HSE06": 0.335, "DD-PBE0": 0.338, "r²SCAN": 0.343, "PBEsol": 0.329}, "spin_in_its_sphere_in_HSE06": {"s": 0.008, "p": 0.005, "d": 0.303}, "isotropic_a_MHz": {"r²SCAN": 53.1, "PBEsol": 68.8}, "core's_part_of_a_in_HSE06_MHz": -54.6, "axial_b_MHz": {"HSE06": 15.9, "DD-PBE0": 15.9, "r²SCAN": 15.3, "PBEsol": 15.0}, "principal_values_in_HSE06_MHz": [46.3, -6.77, 4.15], "axis_of_b_in_HSE06": "0.14 -0.49 0.86"}, {"nucleus": "¹⁷O", "count": 1, "role": "the one with the most spin in HSE06", "place_Å": "0.41 -0.83 1.99", "neighbours": "2 Zr at 2.06 to 2.13 Å and 1 Au at 2.20 Å", "spin_on_each_atom": {"HSE06": 0.448, "DD-PBE0": 0.434, "r²SCAN": 0.4, "PBEsol": 0.359}, "spin_in_its_sphere_in_HSE06": {"s": 0.012, "p": 0.392}, "isotropic_a_MHz": {"HSE06": -69.7, "DD-PBE0": -65.3, "r²SCAN": -90.6, "PBEsol": -50.3}, "core's_part_of_a_in_HSE06_MHz": 63.6, "axial_b_MHz": {"HSE06": -73.9, "DD-PBE0": -71.5, "r²SCAN": -66.0, "PBEsol": -57.1}, "principal_values_in_HSE06_MHz": [-217, 4.73, 3.75], "axis_of_b_in_HSE06": "0.23 -0.29 0.93", "quadrupole_coupling_eQVzz/h_MHz": {"HSE06": -9.31, "DD-PBE0": -9.02, "r²SCAN": -8.19, "PBEsol": -7.4}, "η_in_HSE06": 0.32}, {"nucleus": "¹⁷O", "count": 1, "place_Å": "1.11 1.69 -1.61", "from_the_nearest_atom_with_the_most_spin_Å": 4.45, "neighbours": "2 Zr at 2.07 to 2.16 Å and 1 Hf at 2.12 Å", "spin_on_each_atom": {"HSE06": 0.045, "DD-PBE0": 0.048, "r²SCAN": 0.057, "PBEsol": 0.067}, "spin_in_its_sphere_in_HSE06": {"s": 0.002, "p": 0.037}, "isotropic_a_MHz": {"HSE06": -17.2, "DD-PBE0": -17.2, "r²SCAN": -20.9, "PBEsol": -16.5}, "core's_part_of_a_in_HSE06_MHz": 5.89, "axial_b_MHz": {"HSE06": -7.28, "DD-PBE0": -7.72, "r²SCAN": -9.03, "PBEsol": -10.1}, "principal_values_in_HSE06_MHz": [-31.8, -9.96, -9.92], "axis_of_b_in_HSE06": "0.54 0.67 -0.52", "quadrupole_coupling_eQVzz/h_MHz": {"HSE06": -1.62, "DD-PBE0": -1.62, "r²SCAN": -1.66, "PBEsol": -1.64}, "η_in_HSE06": 0.61}, {"nucleus": "¹⁷O", "count": 1, "place_Å": "1.66 -0.84 4.19", "from_the_nearest_atom_with_the_most_spin_Å": 2.52, "neighbours": "2 Hf at 2.04 to 2.12 Å and 1 Zr at 2.16 Å", "spin_on_each_atom": {"HSE06": 0.052, "DD-PBE0": 0.054, "r²SCAN": 0.061, "PBEsol": 0.069}, "spin_in_its_sphere_in_HSE06": {"s": 0.002, "p": 0.046}, "isotropic_a_MHz": {"HSE06": -10.8, "DD-PBE0": -10.2, "r²SCAN": -13.4, "PBEsol": -8.07}, "core's_part_of_a_in_HSE06_MHz": 7.59, "axial_b_MHz": {"HSE06": -9.05, "DD-PBE0": -9.22, "r²SCAN": -10.1, "PBEsol": -10.7}, "principal_values_in_HSE06_MHz": [-28.9, -1.86, -1.69], "axis_of_b_in_HSE06": "0.60 0.24 0.76", "quadrupole_coupling_eQVzz/h_MHz": {"HSE06": 1.46, "DD-PBE0": 1.41, "r²SCAN": 1.24, "PBEsol": 1.1}, "η_in_HSE06": 0.63}, {"nucleus": "¹⁷O", "count": 1, "place_Å": "1.12 1.40 0.98", "from_the_nearest_atom_with_the_most_spin_Å": 2.56, "neighbours": "1 Au at 2.05 Å, 1 Hf at 2.19 Å and 2 Zr at 2.20 to 2.32 Å", "spin_on_each_atom": {"HSE06": 0.032, "DD-PBE0": 0.031, "r²SCAN": 0.03, "PBEsol": 0.03}, "spin_in_its_sphere_in_HSE06": {"s": 0.002, "p": 0.029}, "isotropic_a_MHz": {"HSE06": -11.5, "DD-PBE0": -11.3, "r²SCAN": -12.7, "PBEsol": -10.8}, "core's_part_of_a_in_HSE06_MHz": 4.71, "axial_b_MHz": {"HSE06": -6.22, "DD-PBE0": -6.12, "r²SCAN": -5.75, "PBEsol": -5.39}, "principal_values_in_HSE06_MHz": [-23.9, -5.4, -5.17], "axis_of_b_in_HSE06": "0.41 0.83 0.38", "quadrupole_coupling_eQVzz/h_MHz": {"HSE06": -6.26, "DD-PBE0": -6.23, "r²SCAN": -6.17, "PBEsol": -6.0}, "η_in_HSE06": 0.17}, {"nucleus": "¹⁷O", "count": 1, "place_Å": "-1.47 1.05 0.96", "from_the_nearest_atom_with_the_most_spin_Å": 2.85, "neighbours": "1 Au at 2.04 Å, 2 Zr at 2.20 to 2.31 Å and 1 Hf at 2.29 Å", "spin_on_each_atom": {"HSE06": 0.025, "DD-PBE0": 0.025, "r²SCAN": 0.024, "PBEsol": 0.025}, "spin_in_its_sphere_in_HSE06": {"s": 0.001, "p": 0.022}, "isotropic_a_MHz": {"HSE06": -7.54, "DD-PBE0": -7.29, "r²SCAN": -8.36, "PBEsol": -6.14}, "core's_part_of_a_in_HSE06_MHz": 3.58, "axial_b_MHz": {"HSE06": -4.72, "DD-PBE0": -4.69, "r²SCAN": -4.56, "PBEsol": -4.33}, "principal_values_in_HSE06_MHz": [-17.0, -2.91, -2.75], "axis_of_b_in_HSE06": "0.72 -0.61 -0.33", "quadrupole_coupling_eQVzz/h_MHz": {"HSE06": -7.0, "DD-PBE0": -6.96, "r²SCAN": -6.88, "PBEsol": -6.67}, "η_in_HSE06": 0.18}, {"nucleus": "⁹¹Zr", "count": 1, "place_Å": "2.27 0.14 2.36", "from_the_nearest_atom_with_the_most_spin_Å": 2.13, "neighbours": "7 O at 2.02 to 2.26 Å", "spin_on_each_atom": {"HSE06": -0.007, "DD-PBE0": -0.006, "r²SCAN": -0.006, "PBEsol": -0.004}, "spin_in_its_sphere_in_HSE06": {"s": -0.001, "d": -0.005}, "isotropic_a_MHz": {"HSE06": 7.15, "DD-PBE0": 6.5, "r²SCAN": 6.46, "PBEsol": 5.88}, "axial_b_MHz": {"HSE06": 0.22, "DD-PBE0": 0.22, "r²SCAN": 0.21, "PBEsol": 0.18}, "principal_values_in_HSE06_MHz": [7.59, 7.12, 6.74], "quadrupole_coupling_eQVzz/h_MHz": {"HSE06": -31.2, "DD-PBE0": -31.3, "r²SCAN": -31.7, "PBEsol": -31.7}, "η_in_HSE06": 0.78}, {"nucleus": "¹⁷⁷Hf", "count": 1, "place_Å": "2.54 2.50 -0.28", "from_the_nearest_atom_with_the_most_spin_Å": 4.56, "neighbours": "7 O at 2.05 to 2.25 Å", "spin_on_each_atom": {"HSE06": 0.0, "DD-PBE0": 0.0, "r²SCAN": 0.0, "PBEsol": 0.0}, "isotropic_a_MHz": {"HSE06": -2.15, "DD-PBE0": -2.12, "r²SCAN": -2.28, "PBEsol": -2.18}, "axial_b_MHz": {"HSE06": 0.4, "DD-PBE0": 0.41, "r²SCAN": 0.4, "PBEsol": 0.44}, "principal_values_in_HSE06_MHz": [-2.59, -2.52, -1.35], "axis_of_b_in_HSE06": "-0.38 -0.12 0.92"}], "agreement_between_methods": {"about": "Each is against HSE06. The overlap is 1 − Σ|s − s′|/Σ(|s| + |s′|) over all atoms, and is 1 where their spins are the same. The counts and the mean are over the shells above that have a principal value of 5 MHz or more in HSE06, and the mean is of the changes' sizes, in the principal value whose axis lies nearest to that of HSE06's largest. DD-PBE0 has nearly HSE06's share of exact exchange in this host, so their agreement is little test.", "DD-PBE0": {"overlap_of_the_atoms'_spins": 0.99, "shells_with_the_same_sign_of_a": "7 of 7", "same_strongest_shell": true, "mean_change_in_the_largest_principal_value_percent": 6}, "r²SCAN": {"overlap_of_the_atoms'_spins": 0.95, "shells_with_the_same_sign_of_a": "7 of 7", "same_strongest_shell": true, "mean_change_in_the_largest_principal_value_percent": 19}, "PBEsol": {"overlap_of_the_atoms'_spins": 0.91, "shells_with_the_same_sign_of_a": "7 of 7", "same_strongest_shell": true, "mean_change_in_the_largest_principal_value_percent": 28}}, "host_crystal": {"space_group": "Pc", "primitive_cell_Å": ["0.0000 5.0511 0.0000", "-0.0077 0.0000 5.0781", "5.2654 0.0000 -0.0080"], "supercell_matrix": [[-2, 1, -1], [1, -2, -1], [-1, -2, 1]], "nearest_image_Å": 12.5}, "run_times": ["a rough start in PBEsol or PBEsol+U, an HSE06 relaxation, and the couplings in HSE06 and then in the three other methods, in VASP (144 atoms): 9,679 s on 16 vCPUs (Intel Xeon)."]}